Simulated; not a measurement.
{"formula": "Na2SrNpF8", "space_group": "I-4m2", "property": "magnetic ordering temperature, exchange couplings and magnons", "method": {"name": "r²SCAN+U (U = 1 eV on Np) fit to collinear orders' energies, with a classical Monte Carlo", "program": "The DFT code and UppASD 6.0.2", "known_error": "Our tests had too few crystals with such spins to give its error."}, "notes": ["These values belong to the calculated collinear order, which may well not be the real one, and another order would have others.", "The couplings are from the energies of collinear orders, with the relaxed crystal held. 6 runs were made, in cells of up to 24 atoms. The k-meshes have 30 to 36 points.", "The Curie–Weiss temperature is much rougher than an ordering temperature, and can have the wrong sign where couplings compete.", "With the same couplings, quantum spins S would have mean-field and Curie–Weiss temperatures (S + 1)/S times as large as these classical ones.", "With a U the couplings and magnons may still be too strong. Classical spins order too low, which can hide that in the temperature.", "The remaining notes are on the crystal's structure and ground state.", "The ground state's moments on neptunium are the spins alone, without the orbital moments that spin–orbit coupling brings. The real moments on neptunium, and their order, may be quite different, or they may vanish.", "With spin–orbit coupling a gap in r²SCAN+U is usually too narrow, so it needn't be nearer the real one than the gap without.", "r²SCAN+U can choose the wrong magnetic order, or give one to a crystal that really has none."], "caution": "Some of these results are doubtful; see the notes after them.", "values": {"curie_temperature_K": null}, "structure": {"cell": {"a": 5.547, "c": 11.181}, "sites": [["Na", "2a", 0, 0, 0], ["Na", "2c", 0, 0.5, 0.25], ["Sr", "2b", 0, 0, 0.5], ["Np", "2d", 0, 0.5, 0.75], ["F", "16j", 0.2355, 0.2618, 0.868]], "relaxed_in": "r²SCAN+U (U = 1 eV on Np)", "starting_structure": "a calculated one from the Alexandria database"}, "ground_state": {"method": "r²SCAN+U", "program": "dft", "energy_above_hull_meV_per_atom": 0, "magnetic_order": "ferromagnetic", "kind_of_order_is_decided_in_this_method": false}, "notes_on_the_results": {"notes": ["Because of the f moments of Np, none of the figures below is given as a value.", "They are fitted to E = −Σ J e·e over pairs of unit vectors, so a positive J favours parallel spins. There are 3 couplings, out to 7.8 Å, which take in those of longer bonds. They have as many terms as there are energies, so nothing tests the fit. The spins are Np 3.0 μB, by the orders' net moments. Spin–orbit coupling is left out, and the functional describes the f moments of Np badly, so what follows may be far from the truth.", "The chief couplings in meV, each with the first atom's number of such neighbours: Np–Np −0.01 (4 at 5.55 Å), 0.00 (8 at 6.83 Å), 0.00 (4 at 7.85 Å).", "All of one atom's couplings add up to: Np −0.04 meV.", "Cooled in UppASD, the model ends in a spiral or canted state, 0.04 meV per spin below this order. In that state the Np–Np pairs at 5.55 Å that are parallel in this order have a mean cosine of −1.00, and the Np–Np pairs at 6.83 Å that are parallel in this order have a mean cosine of 0.00.", "In a classical Monte Carlo (UppASD) the cooled state orders at 0.08 K, against 0.18 K in mean field. That state isn't the collinear order that was calculated. In one direction its order has next to no stiffness, since its layers or chains are hardly coupled or since couplings cancel, and a lone layer or chain of such spins never quite orders. So the Monte Carlo's figure is only an estimate: the temperature at which the order spreads across the finite sample that was simulated, or across one of its layers. Whether and where the real crystal orders would depend on its anisotropy and on quantum fluctuations, which are left out. The Curie–Weiss temperature is −0.13 K for these classical spins.", "The remaining notes are on the crystal's structure and ground state.", "The magnetic order is undecided, since the lowest states are too close to rank with confidence."]}, "run_times": {"this_property": ["r²SCAN+U single point, 6 runs (24 atoms, spin-polarised): from 46 s (36 k-points) to 85 s (30 k-points) on 4 vCPUs (Intel Xeon), summing to 6.0 min.", "UppASD, classical Heisenberg Monte Carlo temperature scan with the model's ground state (1 spin and 8 couplings per cell, supercells of some thousands of spins): 36 s on 16 vCPUs (AMD EPYC).", "Together these used 34 vCPU-minutes."]}}